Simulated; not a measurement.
{"formula": "PdAg2Zn9", "space_group": "P-1", "property": "electric field gradients and quadrupole couplings", "method": {"name": "r²SCAN", "program": "our DFT code", "known_error": "In our tests on 74 crystals, 83 quadrupole couplings of various elements lay typically 10% from the measured ones, and within 25% four times in five, though small ones can be far off."}, "notes": ["The gradients are for atoms at rest. Vzz is the tensor's principal value of largest size. A coupling is the size of eQVzz/h, for the isotope's tabulated quadrupole moment Q (Stone, IAEA, INDC(NDS)-0833, 2021). A site's number counts its element's sites in the structure's order.", "The gradient at Pd is what is left of large parts that cancel. In our repeats of gradients over 0.3 × 10²¹ V/m² that passed our other checks, our DFT code's and VASP's sizes differed by over a quarter at 3 of 36 sites of Pd and 12 of 55 of Pt."], "caution": "Some of these results are doubtful; see the notes after them.", "structure": {"cell": {"a": 4.775, "b": 5.496, "c": 6.822, "alpha": 91.34, "beta": 103.09, "gamma": 90.02}, "sites": [["Pd", "1a", 0, 0, 0], ["Ag", "2i", 0.2932, 0.7442, 0.3443], ["Zn", "1c", 0, 0.5, 0], ["Zn", "2i", 0.2165, 0.004, 0.6734], ["Zn", "2i", 0.2155, 0.5012, 0.6698], ["Zn", "2i", 0.2692, 0.2441, 0.3263], ["Zn", "2i", 0.5009, 0.7535, -0.001]], "relaxed_in": "r²SCAN", "starting_structure": "a calculated one from the Alexandria database"}, "values": {"sites": {"Pd": {"Vzz_1e21_V_per_m2": -1.93, "asymmetry": 0.85, "isotope": "105Pd", "quadrupole_coupling_size_MHz": 30.8, "highest_NQR_line_MHz": 8.35}, "Ag": {"Vzz_1e21_V_per_m2": 2.02, "asymmetry": 0.74}, "Zn1": {"Vzz_1e21_V_per_m2": -2.55, "asymmetry": 0.81, "Vzz_axis": "towards a neighbouring Pd", "isotope": "67Zn", "quadrupole_coupling_size_MHz": 7.51, "highest_NQR_line_MHz": 2.05}, "Zn2": {"Vzz_1e21_V_per_m2": -2.45, "asymmetry": 0.63, "Vzz_axis": "towards a neighbouring Pd", "isotope": "67Zn", "quadrupole_coupling_size_MHz": 7.24, "highest_NQR_line_MHz": 2.04}, "Zn3": {"Vzz_1e21_V_per_m2": -0.8, "asymmetry": 0.8, "Vzz_axis": "at 69° to its shortest bond (to Zn)", "isotope": "67Zn", "quadrupole_coupling_size_MHz": 2.36, "highest_NQR_line_MHz": 0.646}, "Zn4": {"Vzz_1e21_V_per_m2": -2.63, "asymmetry": 0.73, "Vzz_axis": "towards a neighbouring Pd", "isotope": "67Zn", "quadrupole_coupling_size_MHz": 7.76, "highest_NQR_line_MHz": 2.15}, "Zn5": {"Vzz_1e21_V_per_m2": -1.86, "asymmetry": 0.27, "Vzz_axis": "at 69° to its shortest bond (to Zn)", "isotope": "67Zn", "quadrupole_coupling_size_MHz": 5.49, "highest_NQR_line_MHz": 1.62}}}, "ground_state": {"method": "r²SCAN", "program": "our DFT code", "energy_above_hull_meV_per_atom": 35, "magnetic_order": "none"}, "notes_on_the_results": {"notes": ["At Zn3, a coarser mesh of k-points changes the gradient by 12%.", "At Pd and Ag, a coarser mesh of k-points may change the gradient by up to a quarter, or by 0.04 × 10²¹ V/m² where it is small.", "Where the asymmetry is near 1, Vzz's sign and axis say little."]}, "run_times": {"this_property": ["Our DFT code, r²SCAN single point with electric field gradients, 2 runs (12 atoms): 18 s (528 k-points) and 50 s (1,040 k-points) on 16 vCPUs (AMD EPYC)."]}}